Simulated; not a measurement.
{"formula": "Rh2VTe6", "space_group": "C2/m", "property": "relaxed structure and formation energy", "method": {"name": "r²SCAN+rVV10", "program": "dft", "known_error": "On layered crystals in our tests, it missed measured formation enthalpies by 0.08 eV per atom and volumes by 1.9% on average. Its competing phases and elements may have used any of our builds. Put on one zero, their energies agreed within 0.13 meV per atom in nine of ten, but about one magnetic run in fifty ended in another state."}, "notes": ["The values with spin–orbit coupling rest on a further run, with no atom moved and the spins started along c. All the others leave it out.", "The hull is built from a list of measured and predicted phases of these elements, in the same method. Most of those were relaxed by a learned potential and then loosely by DFT, which in a few left the potential's cell as it was.", "In our tests the cohesive energies of 22 transition metals missed by 0.4 eV per atom on average, and a compound carries its elements' errors in proportion.", "The states at the Fermi level are averaged over about 0.1 eV.", "A label such as Te1 counts that element's sites, in the structure's order.", "The formation energy is relative to fcc Rh, bcc V and trigonal Te.", "Our list of phases has no other structure of this formula, so none was compared.", "r²SCAN+rVV10 can give a metal moments that are too large, or that the real one lacks, and can choose the wrong order."], "structure": {"cell": {"a": 13.162, "b": 3.775, "c": 10.588, "beta": 118.28}, "sites": [["Rh", "4i", 0.3452, 0, 0.6838], ["V", "2a", 0, 0, 0], ["Te", "4i", 0.0038, 0, 0.7472], ["Te", "4i", 0.315, 0, 0.4175], ["Te", "4i", 0.3324, 0, 0.9246]], "relaxed_in": "r²SCAN+rVV10", "before_relaxation": {"source": "a calculated one from the Alexandria database", "space_group": "C2/m", "cell": {"a": 13.416, "b": 3.801, "c": 10.757, "beta": 119.4}, "sites": [["Rh", "4i", 0.3457, 0, 0.686], ["V", "2a", 0, 0, 0], ["Te", "4i", 0.0038, 0, 0.7509], ["Te", "4i", 0.3139, 0, 0.42], ["Te", "4i", 0.3339, 0, 0.9256]]}}, "values": {"formation_energy_eV_per_atom": -0.408, "energy_above_hull_meV_per_atom": 94, "cohesive_energy_eV_per_atom": 3.92, "band_gap_eV": 0.0, "states_at_fermi_level_per_eV_per_atom": 0.38, "unenhanced_sommerfeld_coefficient_mJ_per_K2_per_mol_of_atoms": 0.91, "density_g_per_cm3": 7.33, "volume_Å3_per_atom": 25.74, "magnetic_order": "antiferromagnetic", "kind_of_order_is_decided_in_this_method": true, "net_moment_μB_per_formula_unit": 0.0, "formation_energy_with_spin_orbit_eV_per_atom": -0.406, "band_gap_with_spin_orbit_eV": 0.0, "states_at_fermi_level_with_spin_orbit_per_eV_per_atom": 0.42, "dimensions_of_bonding": 2, "is_polar": false, "nearest_neighbours_Å": {"Rh–Te": 2.63, "V–Te": 2.7}, "neighbours": {"Rh": "6 Te (1 at 2.63 and 5 at 2.65 Å) [RhTe₆ octahedron, angles 83 to 99°]", "V": "6 Te (2 at 2.70 and 4 at 2.72 Å) [VTe₆ octahedron, angles 84 to 96°]", "Te1": "2 Rh at 2.65 Å and 1 V at 2.70 Å", "Te2": "3 Rh at 2.65 Å", "Te3": "1 Rh at 2.63 Å and 2 V at 2.72 Å"}, "shortest_distances_of_other_pairs_Å": {"Rh–V": 3.53, "Rh–Rh": 3.77, "V–V": 3.77}, "lowest_mixture_of_other_formulas": [{"formula": "RhTe2", "space_group": "C2/m", "share_of_atoms": 0.667, "formation_energy_eV_per_atom": -0.479, "structure_is_by_analogy": true}, {"formula": "VTe2", "space_group": "Pa-3", "share_of_atoms": 0.333, "formation_energy_eV_per_atom": -0.547, "structure_is_by_analogy": true}], "energy_above_that_mixture_meV_per_atom": 94}, "notes_on_the_results": {"notes": ["DFT reaches this structure both by itself and after a learned potential has taken the relaxation's first steps. No distortion of lower symmetry was looked for, except any that an order of spins or orbitals brings, so the crystal may be unstable against one.", "Through its 6 Te, Rh shares edges with 4 Rh and 2 V. Through its 6 Te, V shares edges with 4 Rh and 2 V.", "The strongest bonds, judged by their lengths, form layers, and the shortest contact between those is Te–Te at 3.75 Å.", "The RhTe₂ in the mixture lies 24 meV per atom below a measured form, which is in space group Pa-3 (COD 4124648).", "In its magnetic order, a distortion strains the crystal by up to 1.8% and shifts atoms by up to 0.08 Å, which is averaged out in the structure that is given. Before that averaging, V has 6 Te (4 at 2.70 and 2 at 2.74 Å)."]}, "run_times": {"relaxation_and_ground_state": ["The learned potential PET-OMat, first guess at the structure, which DFT may not use (9 atoms): 13 s on 4 vCPUs (AMD EPYC).", "r²SCAN+rVV10 single point, 3 runs (9 atoms): from 14 s (36 k-points, spin-polarised) to 18 s (48 k-points, spin-polarised) on 4 vCPUs (AMD EPYC), summing to 49 s.", "r²SCAN+rVV10 single point, 7 runs (spin-polarised, light settings): from 8 s (9 atoms, 144 k-points) to 30 s (18 atoms, 72 k-points) on 16 vCPUs (AMD EPYC), summing to 2.2 min.", "r²SCAN+rVV10 relaxation, 6 runs (spin-polarised): from 14 s (9 atoms, 81 k-points, 5 steps) to 3.0 min (18 atoms, 100 k-points, 10 steps) on 16 vCPUs, summing to 7.8 min.", "r²SCAN+rVV10 single point with band energies (18 atoms, 216 k-points, bands at 244 k-points, spin-polarised): 2.6 min on 16 vCPUs (AMD EPYC).", "r²SCAN+rVV10 single point with density of states (18 atoms, 48 k-points, 384-point k-mesh for the density of states, spin-polarised): 77 s on 16 vCPUs (AMD EPYC).", "r²SCAN+rVV10+SOC single point with density of states (18 atoms, 48 k-points, 384-point k-mesh for the density of states): 3.7 min on 16 vCPUs (AMD EPYC).", "Together these used 4.8 vCPU-hours."]}}